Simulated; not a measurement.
{"formula": "KLi3Pa4O12", "space_group": "Im-3", "property": "refractive index and optical absorption", "method": {"name": "r²SCAN with spin–orbit coupling, by independent particles, with the shift that would give HSE06's gap without the coupling, and without excitons, local fields or phonons", "program": "dft", "known_error": "In our tests it missed 15 measured gaps of compounds of Tl, Pb or Bi by 0.4 eV on average, mostly too low, and eight refractive indices were 4% too high."}, "notes": ["Each transition is smeared by 0.1 eV, which limits how well an onset is placed.", "r²SCAN misplaces the f levels of Pa, so the transitions from or to them are unreliable.", "The remaining notes are on the crystal's structure and ground state.", "Few compounds of Pa have been made, so a missing competing phase is likelier than usual.", "Where empty 5f levels set the gap, that in r²SCAN can be far narrower than a hybrid functional's, and we haven't tested it against measurement.", "With spin–orbit coupling a gap in r²SCAN is usually too narrow, so it needn't be nearer the real one than the gap without."], "structure": {"cell": {"a": 8.201}, "sites": [["K", "2a", 0, 0, 0], ["Li", "6b", 0, 0.5, 0.5], ["Pa", "8c", 0.25, 0.25, 0.25], ["O", "24g", 0, 0.1788, 0.3074]], "relaxed_in": "r²SCAN", "starting_structure": "a calculated one from the Alexandria database"}, "values": {"refractive_index_at_long_wavelengths": 1.97, "electronic_permittivity": 3.88, "refractive_index_at_589_nm": 2.01, "abbe_number": 37, "onset_of_direct_absorption_at_1_per_μm_eV": 4.93, "onset_above_band_gap_eV": 0.38, "onset_of_direct_absorption_at_10_per_μm_eV": 5.68, "direct_absorption_at_589_nm_per_μm": 0, "efficiency_of_an_ideal_solar_cell_0.5_μm_thick_by_direct_absorption_percent": 0.0}, "ground_state": {"method": "r²SCAN", "program": "dft", "energy_above_hull_meV_per_atom": 74, "magnetic_order": "none"}, "notes_on_the_results": {"notes": ["Every transition is moved up by 1.56 eV, which without the coupling would make the least direct gap 5.11 eV, as in HSE06. The coupling narrows r²SCAN's least direct gap by 0.47 eV, to 3.07 eV, which the shift makes 4.64 eV. It narrows r²SCAN's band gap by 0.56 eV, and the same change turns the 5.11 eV in HSE06 into 4.55 eV.", "Up to 12 eV, the mean ε₂, smoothed by 0.1 eV, has peaks of 4.8 at 7.6 eV and 5.5 at 9.3 eV.", "Without the coupling, by the same functional and shift, absorption would reach 1 per μm at 5.40 eV, which is 0.29 eV above its band gap of 5.11 eV; the index at 589 nm would be 2.02; the Abbe number would be 36.6; a film's efficiency would be 0.0%."]}, "run_times": {"this_property": ["r²SCAN single point (20 atoms, 32 k-points): 6 s on 4 vCPUs (AMD EPYC).", "HSE06 single point with band energies (20 atoms, 3×3×3 k-mesh, bands at 3 k-points): 64 s on 16 vCPUs (Intel Xeon).", "r²SCAN+SOC single point with band energies (20 atoms, 32 k-points, with a search for the band edges over many further k-points): 16 s on 16 vCPUs (Intel Xeon).", "r²SCAN+SOC single point with independent-particle optics (20 atoms, 4×4×4 k-mesh, 20×20×20 k-mesh for the optics, 216 empty bands): 64 min on 32 vCPUs (Intel Xeon).", "r²SCAN single point with independent-particle optics (20 atoms, 4×4×4 k-mesh, 20×20×20 k-mesh for the optics, 179 bands): 4.1 min on 16 vCPUs (Intel Xeon).", "r²SCAN single point with independent-particle optics (20 atoms, 4×4×4 k-mesh, 179 bands, k·p interpolation between the k-points): 35 s on 4 vCPUs (AMD EPYC).", "Together these used 36 vCPU-hours."]}}